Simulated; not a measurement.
{"formula": "NbNi4Ag", "space_group": "F-43m", "property": "plasma frequency and Fermi velocity", "method": {"name": "r²SCAN", "program": "The DFT code and BoltzTraP2 26.3.1", "known_error": "In our tests on 28 metals, its plasma frequencies missed the measured ones by 13% in the median and were mostly too high, most of all in the magnets Fe and FeSn, at 1.7 and 2.6 times the measured."}, "notes": ["BoltzTraP2 interpolated the bands from 256 irreducible k-points. The sums over the Fermi surface are at 300 K, without spin–orbit coupling. The plasma frequency is Drude's, unscreened. All electrons are taken to have one mean free path λ, which isn't calculated. Correlations that make electrons heavier are left out."], "values": {"plasma_frequency_eV": 2.23, "rms_fermi_velocity_1e5_m_per_s": 2.25, "resistivity_times_mean_free_path_1e-16_ohm_m2": 24.2}, "structure": {"cell": {"a": 6.681}, "sites": [["Nb", "4a", 0, 0, 0], ["Ni", "16e", 0.6249, 0.6249, 0.6249], ["Ag", "4c", 0.25, 0.25, 0.25]], "relaxed_in": "r²SCAN", "starting_structure": "a calculated one from the Alexandria database"}, "ground_state": {"method": "r²SCAN", "program": "dft", "energy_above_hull_meV_per_atom": 70, "magnetic_order": "none"}, "notes_on_the_results": {"notes": ["On their own k-mesh, these sums have 0.47 states per eV and atom at the Fermi level."]}, "run_times": {"this_property": ["r²SCAN single point with band energies, 5 runs (6 atoms, 9×9×9 k-mesh): from 9 s (bands at 45 k-points) to 28 s (bands at 320 k-points) on 4 vCPUs, summing to 95 s.", "BoltzTraP2, band interpolation and Boltzmann transport, 3 runs (6 atoms, 5 bands): from 4 s (45 irreducible k-points) to 5 s (256 irreducible k-points) on 4 vCPUs (AMD EPYC), summing to 13 s.", "Together these used 7.2 vCPU-minutes."]}}